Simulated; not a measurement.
{"step": "Ti(N(CH3)2)2Cl2* → Ti(N(CH3)2)Cl2* + N(CH3)2*", "covered_by": "Cl*, 12 in the cell, or 8.8 a nm²", "face": "C54-TiSi₂(111)", "about": "Part of a network of reactions for the thermal atomic layer deposition of TiSi2 on itself. The slab was cut from the crystal at rev-vdW-DF2's lattice (a = 4.805, b = 8.267, c = 8.541 Å), and is 6.9 Å thick, with its lowest 42% of atoms held and Si outermost. In rev-vdW-DF2 it had the lowest surface energy of 26 endings of 9 low-index faces that aren't polar, each in its smallest cell, at chemical potentials midway between those of the film's equilibria with its two neighbouring solids. In rev-vdW-DF2's tests of this slab with Cl, CO and an adatom, a finer k-mesh than the energies' moved an energy of adsorption by up to 0.01 eV (1.1%), a wider cell (where the site was the same) by 0.006 eV (0.5%), and more held layers by 0.04 eV (3.5%), where the percentages are of those energies' mean size. The film is taken to be this form of the crystal, though it may grow in another, or be amorphous.", "method": "Plane-wave PAW DFT in our DFT code. rev-vdW-DF2 made the structures and vibrations, from starts that learned potentials proposed, and r²SCAN+rVV10, optB88-vdW and RPBE are single points on those structures. optB88-vdW is close kin to rev-vdW-DF2, so their agreement shows little. RPBE has no dispersion, so it binds large fragments too weakly, to the slab and to each other. A star marks what is adsorbed. Energies are electronic, with no zero-point energy unless they say so. PET-MAD ran with D3 dispersion. The slab is Ti24Si48, with its lowest 30 atoms held, in a cell of 1.36 nm² by 25 Å, with a dipole correction. Its k-mesh is 2×2 shifted for structures and 3×3 for energies, which are extrapolated from a Gaussian smearing of 0.2 eV. Each energy had a search for lower electronic states. rev-vdW-DF2's also tested for a magnet, and the other methods have spin only where it found one. In a bond or a structure the slab's atoms are marked (s) and the layer's (l), and z is from the slab's highest atom under the layer alone. Atoms count as bonded within 1.22 times the sum of their covalent radii plus 0.1 Å, and hollows of different stacking aren't told apart. Wavenumbers are with the slab held still, so by the reduced mass the stretch of a bond to one of its atoms is too low, by up to about half where that atom is much the lighter. The layer is held still too, so the stretch of a heavy atom's bond to one of its light atoms can be several times too low. The layer's copies are spectators, and whatever the equation names is added to them. Every structure has that same count, which stay whole on the slab but are arranged anew, and its energy is taken against the layer alone, as its own search arranged it, which needn't be the lowest way. What is added can squeeze the spectators into the rest of a small cell, which can cost more than on a wide face at this coverage. Only a metal atom that is added, bare or in a complex, may bond to spectators, and not if one of its ligands is their like. Any other bond to one counts as another species, and so as another step. Whether such a layer would form, or last at a process's temperature, isn't tested here. Each reactant and product is at its lowest found, in a cell of its own with the whole layer. But Ti(N(CH3)2)2Cl2* was sought by landing the free molecule, so a lower form may lie behind a barrier. A path may pass through such a form, and the values still count from the given one.", "the_layer_alone_in_rev-vdW-DF2": {"copies_by_their_bonds": {"Cl to 1 Si and 1 Ti": 5, "Cl to 1 Si": 5, "Cl to 1 Si and 2 Ti": 2}, "it_rebuilds_the_face": "It moves atoms of the slab by up to about 1.8 Å."}, "search": "The learned potential PET-MAD began 36 scans and 80 guesses with the bonds half made, tried tops in 64 further arrangements of the spectators, and refined the lowest. DFT tried 1 of its lowest paths, and a lower one may exist. Moves between sites, of the spectators too, are taken to be faster than the step.", "known_errors": ["Against 15 barriers of small molecules on Ru, Rh, Ir and NiAl, derived from measurements (three are those of functionals that match molecular beams, one of them RPBE), the mean absolute error was 0.41 eV (46% of the mean size) in rev-vdW-DF2, 0.50 (55%) in r²SCAN+rVV10, 0.35 (39%) in optB88-vdW and 0.16 (18%) in RPBE. On average rev-vdW-DF2 put the 7 from the gas 0.56 eV (77%) too low, the 5 splittings on the surface 0.29 eV (31%) too low and the 3 recombinations 0.28 eV (22%) too high. In rev-vdW-DF2, 29 differences between them of over 0.2 eV (0.87 on average) were 58% off, and 86% had the right sign. So rev-vdW-DF2 missed our pass mark (0.2 eV and 25%, with differences under 50% off and 85% right in sign). RPBE met it. Trends between faces are barely tested. No measured case had a halogen, a precursor or a large ligand, or was on Mo or a silicide.", "In all 26 whole reactions that were checked against tabulated enthalpies (of metal halides, carbonyls and RuO₄), all four methods put the way from the gaseous precursor to the film too far uphill, by a mean 1.6 to 1.9 eV a molecule (47% to 57% of the mean size). Their spread doesn't show this error, and how it's shared among the steps is unknown.", "That check is of clean faces. Among spectators only two values were checked, water's binding among O on Ru and CO's barrier to burning among O on Rh (with 0.44 of a layer, against the measured 0.5), and the mean absolute error was 0.18 eV (20% of the mean size) in rev-vdW-DF2, 0.33 (37%) in r²SCAN+rVV10, 0.18 (21%) in optB88-vdW and 0.27 (30%) in RPBE. These are too few for a pass.", "A lower arrangement may exist. A fragment that is no step's reactant has seldom had such a start.", "Of 161 random states and tops on covered faces, a search twice as long from another seed found one lower by over 0.1 eV for 29 (18%), by 1.12 eV at most, and only a higher one for 25. It found one for 1 of the 2 that had none.", "In 14 random cases with no spin in the narrower cells, VASP's r²SCAN+rVV10 gave the saddles' heights over their two ends within 0.008 eV of this program's on average (1.0% of their mean size), and 0.04 eV at worst."], "outcome": "The top is a saddle that was converged on DFT's forces, with a negative curvature along its mode. DFT relaxations from its two sides gave the structures before and after it. Those could stop at 0.05 eV/Å, so either may be a shelf and no true minimum. It's the highest point of a path of several stages, not all of which DFT followed.", "top_above_the_reactants_eV": {"covered": {"r²SCAN+rVV10": 4.12, "optB88-vdW": 3.89, "RPBE": 6.48}, "clean": {"rev-vdW-DF2": 0.32, "r²SCAN+rVV10": 0.32, "optB88-vdW": 0.33, "RPBE": 0.22}}, "top_above_the_free_molecule_eV": {"covered": {"r²SCAN+rVV10": 3.5, "optB88-vdW": 3.11, "RPBE": 6.87, "signs": "agree"}, "clean": {"rev-vdW-DF2": -1.42, "r²SCAN+rVV10": -1.52, "optB88-vdW": -1.49, "RPBE": 0.39}}, "rise_of_the_top_from_the_clean_face_eV": {"r²SCAN+rVV10": 5.03, "optB88-vdW": 4.61, "RPBE": 6.48, "signs": "agree"}, "rates": {"about": "By transition-state theory, at kT/h over the highest in free energy of the top and the two sides, with no tunnelling, diffusion or count of equivalent paths. Where two fragments meet, a constant is per site, and is to be multiplied by both coverages. The adsorbate's atoms vibrate harmonically on a rigid slab, with imaginary modes and those under 50 cm⁻¹ raised to that, which understates the entropy of what is loosely bound. They leave out the layer's own vibrations and the entropy of its arrangements. The products apart have no energy here, so no rise to them is counted.", "°C": [200, 300, 400], "forward": {"rev-vdW-DF2_zero_point_change_to_the_top_eV": 0.14, "rev-vdW-DF2_prefactor_over_the_top_at_300_°C_per_s": "4.1e+08", "log10_rate_constant_per_s": {"rev-vdW-DF2": [-32.4, -25.4, -20.4], "r²SCAN+rVV10": [-36.5, -28.8, -23.3], "optB88-vdW": [-34.1, -26.7, -21.6], "RPBE": [-61.7, -49.5, -41.0], "range": [29.3, 24.1, 20.6], "range_without_RPBE": [4.1, 3.4, 2.9]}}, "from_the_gas": {"about": "Of an ideal gas that is trapped at every collision, and then either leaves or takes this step, on 15 sites a nm². It assumes a free way to where the path begins, which may be a ready hole in the layer, so the real chance may be orders of magnitude lower.", "collisions_per_site_and_s_at_10_Pa": [5600.0, 5100.0, 4700.0], "log10_chance_per_collision_if_the_way_in_is_free": {"rev-vdW-DF2": [-44.8, -38.6, -34.2], "r²SCAN+rVV10": [-48.3, -41.4, -36.6], "optB88-vdW": [-44.1, -38.0, -33.7], "RPBE": [-84.1, -71.0, -61.8], "range": [40.0, 33.0, 28.1], "range_without_RPBE": [4.2, 3.4, 2.9]}}}, "in_rev-vdW-DF2": {"apart": {"Ti(N(CH3)2)2Cl2*": "it lies clear of the slab"}, "along_the_path": {"before": {"eV_against_the_top_on_the_structures_mesh": -0.48, "parting_Ti1–N15_Å": 2.21, "bonded": "Ti to 2 Si and 1 Ti; N to 1 Si (×2)"}, "top": {"eV_against_the_top_on_the_structures_mesh": 0.0, "parting_Ti1–N15_Å": 3.17, "bonded": "Ti to 2 Si and 1 Ti; N to 1 Si (×2)"}, "after": {"eV_against_the_top_on_the_structures_mesh": -0.12, "parting_Ti1–N15_Å": 3.65, "bonded": "Ti to 2 Si and 1 Ti; N to 1 Si; N to 1 Si and 1 Ti"}}, "at_the_top": {"bonds_to_the_slab_Å": {"Ti1–Si(s)": [2.71, 2.83], "Ti1–Ti(s)": [2.89], "N6–Si(s)": [1.92], "N15–Si(s)": [1.81]}, "own_bonds_Å": {"Ti1–N6": 2.13, "C2–N6": 1.49, "N6–C7": 1.48, "C11–N15": 1.47, "N15–C16": 1.48, "Ti1–Cl20": 2.21, "Ti1–Cl21": 2.23}, "bader_charge_e": -0.74, "bader_charges_e": {"Ti1": 1.55, "C2": 0.28, "N6": -1.35, "C7": 0.31, "C11": 0.32, "N15": -1.4, "C16": 0.3, "Cl20": -0.54, "Cl21": -0.55}, "work_function_eV": {"the_layer_alone": 5.43, "with_it": 4.62}, "wavenumbers_cm-1": "105i 57 75 82 93 98 130 161 170 180 199 214 230 246 256 273 303 305 334 370 377 383 397 449 480 514 558 874 913 991 1017 1062 1076 1086 1099 1125 1131 1195 1197 1379 1391 1404 1412 1420 1427 1428 1435 1441 1452 1452 1455 2923 2930 2934 2951 2995 2997 3011 3016 3054 3102 3143 3147", "to_the_nearest_spectators_Å": ["H14–Cl(l) 2.31", "H4–Cl(l) 2.47", "H9–Cl(l) 2.55"], "structure_Å": "Ti1 0.00 0.00 1.26; C2 -1.15 -2.25 2.86; H3 -0.81 -1.74 3.78; H4 -0.32 -2.83 2.46; H5 -1.98 -2.93 3.12; N6 -1.63 -1.21 1.90; C7 -2.79 -0.58 2.58; H8 -3.60 -1.32 2.69; H9 -3.15 0.28 2.03; H10 -2.47 -0.24 3.58; C11 1.46 3.49 1.61; H12 2.16 4.33 1.65; H13 1.20 3.21 2.64; H14 0.56 3.80 1.09; N15 2.10 2.36 0.93; C16 3.27 1.93 1.73; H17 3.22 0.87 2.02; H18 4.20 2.11 1.19; H19 3.31 2.53 2.65; Cl20 1.68 -0.98 2.31; Cl21 -0.87 1.75 2.32; Ti(s) 0.03 -0.35 -1.61; Si(s) -1.77 -1.64 0.03; Si(s) 1.43 1.61 -0.57; Cl(l) -1.35 4.27 -0.13; Cl(l) 1.11 -4.76 1.87; Cl(l) -5.30 -0.29 0.79"}}, "notes": ["Ti(N(CH3)2)2Cl2* is bound differently on the clean face (Ti to 2 Si and 1 Ti; N to 1 Si (×2)), so the two faces' values are of unlike states.", "In RPBE the reactant lies above the free molecule at this structure, so barriers and rates from that state mean little there."], "notes_on_the_results": {"doubts": ["Ti(N(CH3)2)2Cl2*, with the layer, moves an atom of the slab by about 2.01 Å, so it doesn't simply lie on the face as that was cut.", "The top, with the layer, moves an atom of the slab by about 1.48 Å, so it doesn't simply lie on the face as that was cut."]}, "run_times": ["a search for a fragment's layers with the learned potential PET-MAD (96 atoms): 2,036 s on 16 vCPUs (AMD EPYC).", "anneals by molecular dynamics, and relaxations with a learned potential, and not DFT (84 atoms): 110 s on one shared H100.", "relaxations with a learned potential, and not DFT (84 atoms): 1 s on one shared H100.", "rev-vdW-DF2 relaxation of a slab in our DFT code, 5 runs (84 atoms): 70 to 217 s each on 16 vCPUs (AMD EPYC, Intel Xeon).", "rev-vdW-DF2 single point on a slab in our DFT code, with a search for lower electronic states, 4 runs (84 to 105 atoms): 26 to 326 s each on 16 vCPUs (AMD EPYC).", "a search for a fragment's poses with the learned potential PET-MAD (93 atoms): 564 s on 16 vCPUs (AMD EPYC).", "a search for a step's saddles with the learned potential PET-MAD, 2 runs (93 to 105 atoms): 665 to 2,678 s each on 16 vCPUs (AMD EPYC, Intel Xeon).", "a search for a fragment's poses among spectators with the learned potential PET-MAD (105 atoms): 1,001 s on 16 vCPUs (Intel Xeon).", "rev-vdW-DF2 search for a saddle and its ends in our DFT code, with the learned potential PET-MAD choosing the steps (105 atoms): 1,249 s on 16 vCPUs (Intel Xeon).", "r²SCAN+rVV10 single point on a slab in our DFT code, with a search for lower electronic states, 2 runs (84 to 105 atoms): 135 to 187 s each on 16 vCPUs (AMD EPYC).", "optB88-vdW single point on a slab in our DFT code, with a search for lower electronic states, 2 runs (84 to 105 atoms): 37 to 124 s each on 16 vCPUs (AMD EPYC, Intel Xeon).", "RPBE single point on a slab in our DFT code, with a search for lower electronic states, 2 runs (84 to 105 atoms): 25 to 53 s each on 16 vCPUs (AMD EPYC, Intel Xeon).", "rev-vdW-DF2 force constants of an adsorbate by finite differences in our DFT code, 4 runs (105 atoms): 436 to 1,338 s each on 16 vCPUs (AMD EPYC, Intel Xeon)."]}